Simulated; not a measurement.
{"formula": "Ta4WMo", "space_group": "P4/mmm", "property": "electron–phonon coupling and superconductivity", "method": {"name": "Harmonic phonons and their coupling to the electrons by linear response in PBEsol, with spin–orbit coupling, and then the isotropic Eliashberg equations, with an assumed μ* of 0.13, the conventional value (arXiv:cond-mat/9604124), which we take at the phonons' root mean square energy", "program": "dft", "known_error": "In our tests on 11 heavy superconductors it gave 0.4 to 3.4 times the measured transition temperatures, and typically 0.8 times."}, "notes": ["The mesh of phonons stands for a supercell 13 Å wide. The electrons' smearing of 0.4 eV, with which the phonons were calculated, can hide a weak charge-density wave. For the sums over the Fermi surface, the phonons and their coupling were interpolated onto a much denser mesh.", "Our own script gets the gap at 0 K, which is Δ and not 2Δ, from the isotropic transition by Mitrović's fit, the coherence length from that gap, and the penetration depth from λ and the plasma energy, as means over directions for a crystal without defects.", "It's in PBEsol since we don't run r²SCAN's linear response with spin–orbit coupling."], "caution": "Some of these results are doubtful; see the notes after them.", "values": {"electron_phonon_coupling_lambda": 0.54, "lambda_by_the_element_that_moves": {"Ta": 0.38, "W": 0.09, "Mo": 0.08}, "three_lowest_branches_share_of_lambda_percent": 31, "most_strongly_coupled_share_of_the_zone_that_gives_half_of_lambda_percent": 38, "superconducting_temperature_K": 1.5, "superconducting_temperature_at_other_mu_star_K": {"0.10": 2.4, "0.16": 0.85}, "superconducting_temperature_anisotropic_K": 1.8, "superconducting_temperature_by_mcmillans_formula_K": 1.8, "superconducting_temperature_by_allen_and_dynes_formula_K": 1.8, "superconducting_gap_meV": 0.23, "gap_spread_percent": 60, "london_penetration_depth_nm": 37, "coherence_length_nm": 320, "sommerfeld_coefficient_with_phonon_enhancement_mJ_per_K2_per_mol_of_formula_units": 21, "states_of_both_spins_at_fermi_level_per_eV_per_atom": 0.97, "plasma_energy_eV": 6.7, "root_mean_square_fermi_speed_1e6_m_per_s": 0.55, "coupling_weighted_logarithmic_mean_phonon_energy_meV": 14, "coupling_weighted_root_mean_square_phonon_energy_meV": 17, "lambda_times_mean_square_phonon_energy_meV2": 160, "phonon_energy_below_which_half_of_lambda_lies_meV": 16, "highest_phonon_energy_meV": 30}, "structure": {"cell": {"a": 3.237, "c": 9.839}, "sites": [["Ta", "2g", 0, 0, 0.3409], ["Ta", "2h", 0.5, 0.5, 0.1604], ["W", "1a", 0, 0, 0], ["Mo", "1d", 0.5, 0.5, 0.5]], "relaxed_in": "r²SCAN", "starting_structure": "a calculated one from the Alexandria database"}, "ground_state": {"method": "r²SCAN", "program": "dft", "energy_above_hull_meV_per_atom": 3, "magnetic_order": "none"}, "notes_on_the_results": {"notes": ["The values aren't for the structure given, but for the one to which it relaxes again in PBEsol without spin–orbit coupling, where its volume is 2.1% smaller.", "The anisotropic transition temperature is from equations that let the gap vary over the Fermi surface, and follow the density of states away from the Fermi level. At a quarter of that temperature, the middle 90% of the states at the Fermi level have gaps of 0.17 to 0.32 meV, a spread of 60% of their mean.", "With an eighth of the points on the mesh for the Fermi surface, λ comes out within 1%, and the transition within 0.1 K. The full mesh's density of states is within 3% of the converged one. The phonons' own mesh wasn't refined. At q = (0, 0, 0.5), q = (0.5, 0, 0.5) and q = (0.5, 0.5, 0.5) in the reciprocal axes of the cell that is given, where a distortion would double the primitive cell, the phonons are merely interpolated, so an instability there could be missed."]}, "run_times": {"this_property": ["PBEsol single point, 2 runs (6 atoms): 5 s (100 k-points) and 9 s (864 k-points) on 4 vCPUs (Intel Xeon).", "PBEsol relaxation (6 atoms, 384 k-points, 6 steps): 11 s on 4 vCPUs (Intel Xeon).", "PBEsol+SOC DFPT electron–phonon coupling with its ground state, Boltzmann resistivity and Eliashberg equations (6 atoms, 432 k-points, 16-point q-mesh, 8,192-point fine k- and q-mesh): 76 min on 60 vCPUs (Intel Xeon).", "Together these used 76 vCPU-hours."]}}